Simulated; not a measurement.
{"formula": "Ag2MnGaS4", "space_group": "I-4", "property": "magnetic ground state among collinear orders", "method": {"name": "r²SCAN", "program": "dft", "known_error": "On metals of V to Ni other than oxides and halides in our tests, it told rightly whether a magnet has a net moment or is an antiferromagnet in 82 of 96, made strong magnets' net moments 14% too large on average, and gave moments to 13 of 22 that have no magnetic order. Its competing phases and elements may have used one too. Put on one zero, their energies agreed within 0.13 meV per atom in nine of ten, but about one magnetic run in fifty ended in another state."}, "notes": ["The moments are spins alone, and a site's is that within a sphere whose radius is about 0.4 of its atom's shortest bond.", "A label such as Ag1 counts that element's sites, in the structure's order.", "The polarisation is averaged over about 0.1 eV.", "Without a U, r²SCAN can turn an insulating sulfide or selenide with moments into a metal, as r²SCAN did GaV₄S₈ in our tests, though most such metals had no gap in HSE06 either.", "r²SCAN can give a metal moments that are too large, or that the real one lacks, and can choose the wrong order."], "caution": "Some of these results are doubtful; see the notes after them.", "structure": {"cell": {"a": 5.662, "c": 10.79}, "sites": [["Ag", "2a", 0, 0, 0], ["Ag", "2c", 0, 0.5, 0.25], ["Mn", "2b", 0, 0, 0.5], ["Ga", "2d", 0, 0.5, 0.75], ["S", "8g", 0.2181, 0.255, 0.6272]], "relaxed_in": "r²SCAN", "starting_structure": "a calculated one from the Alexandria database"}, "values": {"magnetic_order": "ferromagnetic", "kind_of_order_is_decided_in_this_method": true, "net_moment_μB_per_formula_unit": 4.0, "magnetisation_T": 0.27, "site_moments_μB": {"Ag1": -0.06, "Ag2": -0.07, "Mn": 3.88, "S": -0.05}, "spin_polarisation_at_fermi_level_percent": 100, "whole_band_gap_of_the_insulating_spin_eV": 2.22, "list_of_orders": [{"order": "parallel spins", "energy_meV_per_magnetic_atom": 0}, {"order": "spins opposed in 1/4 of the Mn–Mn pairs at 5.66 Å and 1/4 at 6.72 Å", "energy_meV_per_magnetic_atom": 57}, {"order": "spins opposed in all of the Mn–Mn pairs at 5.66 Å and half at 6.72 Å", "energy_meV_per_magnetic_atom": 91}, {"order": "spins opposed in half of the Mn–Mn pairs at 5.66 Å and half at 6.72 Å", "energy_meV_per_magnetic_atom": 106}]}, "ground_state": {"method": "r²SCAN", "program": "dft", "energy_above_hull_meV_per_atom": 41}, "notes_on_the_results": {"notes": ["By their coarse meshes of k-points, the list's energies can be several meV off.", "This is the lowest state found from seven collinear starts. The list's distances and energies, per Mn, are from rougher runs with fewer k-points, on the structure relaxed from parallel spins. With the two compared states relaxed and with the full k-points, the best other state of short period lies 85 meV per Mn higher. An order that turns over less often, as with two layers up and two down, lies closer to parallel spins, at +57 meV per Mn in the rougher runs, but isn't counted as the best other state. The list leaves out further states, from +120 up.", "The Mn ions lie on a symmetry axis and, by a rough count from the net moment, may have their d level partly filled. Uniform strains that split it led to no clearly lower state, but no run started from a Jahn–Teller distortion that alternates from ion to ion. So r²SCAN could have missed a gap that needs such a distortion, or an order of the orbitals or charges.", "It is a half-metal, with its gap in the minority spin."]}}